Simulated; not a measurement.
{"material": "rutile TiO₂ with 2 Ga for Ti and 1 O vacancy in 8 formula units, in the lowest arrangement found, stress-free", "wanted": "its permittivity, soft modes and gap, as a capacitor's dielectric", "series": ["rutile TiO₂ with 2 M for Ti and 1 O vacancy in 8 formula units, in the lowest arrangement found, stress-free: M changes", "rutile TiO₂ with n times 2 Ga for Ti and 1 O vacancy, in the lowest arrangement found, stress-free: the share changes", "rutile TiO₂ with 2 Ga for Ti in 8 formula units, made neutral, in the lowest arrangement found, stress-free: what makes it neutral changes"], "method": "Plane-wave PAW DFT in VASP 6.6.1 (a patched build, r10 and r13), at 0 K and without spin, in a neutral periodic cell, Ti₆Ga₂O₁₅. It has a cutoff of 600 eV, mostly the GW potentials, a correction for Pulay stress, and 16 k-points, moved a quarter of a step off Γ. The learned potential PET-MAD relaxed all 16 distinct arrangements of the added and missing atoms. It then searched for distortions from 190 shaken starts, and PBEsol relaxed its lowest 6 minima and went on from the lowest. The arrangements had two searches, of which the second and longer favoured symmetric ones, and replaced the first only if PBEsol put it 3 meV per formula unit lower. As the cell repeats, its added Ga atoms form endless rows of sites under 4.7 Å apart. Each functional relaxed the atoms and the lattice itself, and went on downhill wherever a vibration at Γ was unstable, alone or with a strain, whose stiffness was taken from the learned potential. So only distortions with this cell's period were tried. PBEsol then relaxed the cell again from the forms into which a field of 1 MV/cm, in any functional, had switched it while storing under a quarter of its work. None ended in another form of this phase that was clearly lower. Force constants are by central differences: along all 66 directions in PBEsol, and along the soft and polar ones (13 in r²SCAN+rVV10 and 12 in the LDA) in the others, with PBEsol's between the rest. Optical permittivities and Born charges are by perturbation theory, which VASP doesn't have for meta-GGAs. So each permittivity that is labelled r²SCAN+rVV10 has that functional's structure and forces, but PBEsol's optical part and Born charges on that structure. For fields of 1 MV/cm, the atoms are relaxed at fixed strain under the field's forces on their zero-field Born charges, with the symmetry that the field leaves. Gaps are on a finer mesh through Γ. A hybrid's is for the r²SCAN+rVV10 structure, as PBEsol's gap there plus the hybrid's change from it on a coarse mesh. The dielectric-dependent hybrid is PBE0 with its share of exact exchange set to 1 over PBEsol's mean optical permittivity there. In r²SCAN+rVV10 the force on an atom of Ga has a numerical ripple as it crosses the real-space grid. That was measured by sliding the whole crystal rigidly, at one k-point, and taken off the force constants, though some of it remains in the structure and in the values in a field. ", "definitions": "Permittivities are relative and at fixed strain, for one domain with classical ions at 0 K, and have no part from moving walls, hopping defects or carriers. a, b and c are the conventional axes of the ideal rutile structure, as this cell deforms them. Where it shears them, values along a, b and c are along the three perpendicular directions that lie nearest to them. A mean is a third of the trace. A numerical range is for every force constant being 0.1 eV/Å² stiffer or softer, and a permittivity is given as over a value where a direction that carries a dipole is too flat to resolve. The permittivity between two fields is the change in electric displacement over the change in field, each applied to the relaxed cell. An axis's soft mode is the lowest transverse vibration that gives at least a tenth of the ions' permittivity along it, or else the one that gives most. Where several give about a tenth, a slight change in the forces can change which that is. A negative frequency is an imaginary one. A polar distortion is one that allows a polarisation which the ions on their ideal sites wouldn't, and may be only a dopant's off-centring. Shifts are from the nearest ideal sites, less the anions' mean shift. Their polarisation has no part from the electrons, and includes that of the atoms that move around a dopant or vacancy, which isn't ferroelectricity. Space groups hold within 0.012 Å, and coordinations are Hoppe's effective ones. A cell's framework is the bonds of the cations on Ti's sites, up to 1.3 times each one's mean length. The cell counts as its phase while it keeps most of the ideal framework's bonds, gains few others, and keeps roughly its shape, so it may be tilted, distorted, or rebuilt around a dopant.", "known_errors": ["Against measurements, where the first method is judged by marks that were set beforehand. In these checks alone, a cell with any polar distortion counts as having a 1/ε of 0, since none of the measured crystals is ferroelectric.", "1/ε of rutile, anatase, SnO₂ and GeO₂ at room temperature, in r²SCAN+rVV10, PBEsol and the LDA: 7 values are off by a mean 27%, 31% and 21%, or with signs −23%, −31% and −19% (mark 20%). That misses.", "1/ε of rutile, titanates and BaZrO₃ under 50 K, in r²SCAN+rVV10, PBEsol and the LDA: 6 values are off by a mean 32%, 49% and 31%, or with signs −27%, −49% and −2.7% (mark 20%). That misses.", "1/ε between undoped oxides or their axes, in r²SCAN+rVV10, PBEsol and the LDA: 20 changes are off by 23%, 24% and 26% of their mean size (mark 50%); the sign is right in 20, 20 and 20 of 20 (mark 80%). That passes. Scored again afterwards, with each polar cell's own permittivity: 20 changes are off by 24%, 26% and 26% of their mean size; the sign is right in 20, 19 and 20 of 20.", "1/ε with doping or alloying, in rutile, perovskites and MgO, where Al in rutile has only a sign, in r²SCAN+rVV10, PBEsol and the LDA: 7 changes are off by 132%, 122% and 136% of their mean size (mark 50%); the sign is right in 8, 5 and 7 of 10 (mark 80%). That misses. Scored again afterwards, with each polar cell's own permittivity: 7 changes are off by 62%, 72% and 63% of their mean size; the sign is right in 8, 6 and 7 of 10.", "SrTiO₃'s permittivity between ±1 MV/cm at room temperature, from a fit that is probably extrapolated, and which of two directions in rutile a field lowers more, in r²SCAN+rVV10, PBEsol and the LDA: 1 value is off by 39%, 54% and 17%, or with signs 39%, 54% and 17% (mark 30%); the sign is right in 1, 1 and 1 of 1 (mark 100%). That misses.", "Undoped oxides' soft modes at room temperature, in r²SCAN+rVV10, PBEsol and the LDA: 11 values are off by a mean 17%, 27% and 15%, or with signs −14%, −27% and −9% (mark 15%). That misses.", "Undoped oxides' lattice constants at room temperature, in r²SCAN+rVV10, PBEsol and the LDA: 12 values are off by a mean 0.2%, 0.3% and 1.2%, or with signs −0.2%, −0.3% and −1.2% (mark 0.5%). That passes.", "Undoped oxides' optical permittivity, which for the first method is PBEsol's on its structure, in r²SCAN+rVV10, PBEsol and the LDA: 7 values are off by a mean 15%, 16% and 15%, or with signs 15%, 16% and 15% (mark 10%). That misses.", "Undoped oxides' gaps, mostly optical ones, in HSE06, the dielectric-dependent hybrid, r²SCAN+rVV10, PBEsol and the LDA: 18 values are off by a mean 8%, 6%, 29%, 42% and 40%, or with signs −2.6%, 3.0%, −29%, −42% and −40% (mark 10%); 11 changes are off by 38%, 20%, 38%, 48% and 43% of their mean size (mark 50%); the sign is right in 10, 11, 10, 9 and 10 of 11 (mark 80%). That passes.", "Undoped rutile TiO₂ is much too soft here. Its permittivity in r²SCAN+rVV10 is about 270 along a and 440 along c, against a measured 90 and 167 at room temperature, and 115 and 251 at 4 K (Samara and Peercy). So it probably turns polar too readily with strain or dopants. In PBEsol even the stress-free crystal distorts, by its vibration at (½, ½, ¼), which the real one doesn't.", "A ferroelectric cell's permittivity is that of one frozen domain. So a dopant or strain that makes it more polar can lower it here, and yet raise it at room temperature, by bringing the Curie point nearer. No such permittivity has a check against measurements.", "A finer k-mesh moved a soft mode's force constant by up to 0.1 eV/Å² in rutile, anatase and SrTiO₃, which is about 3% of a permittivity of 100, and 30% of one of 1,000. Equivalent axes can differ by as much. Four cases were repeated whole on finer meshes, which moved their gaps by under 1%.", "In the first 63 repeats in Quantum ESPRESSO, with other potentials, PBEsol's 1/ε differed by a median 3%. Soft crystals differed more: KTaO₃'s permittivity was about 330 here and 2,500 there, and BaO's 109 and 75.", "A doped cell is one arrangement, and not an average over them. So the arrangement, and the cell's shape, can decide the sign of a change, and of a trend with the share.", "The learned potential slightly favours polar forms. Of the first 135 cells that were searched again from another seed, two ended lower, by 1 and 4 meV per formula unit. "], "doubts": ["Some of these results are doubtful; see the notes after them."], "static_permittivity_along_a_b_c": {"r²SCAN+rVV10": [226, 243, 54.6], "PBEsol": [95.6, 128, 59.2], "LDA": [127, 127, 52.8]}, "mean_static_permittivity": {"r²SCAN+rVV10": 175, "PBEsol": 94.2, "LDA": 102}, "principal_static_permittivities": {"r²SCAN+rVV10": [52.2, 86.7, 385], "PBEsol": [55.9, 93.5, 133], "LDA": [50.7, 81.8, 175]}, "optical_permittivity_along_a_b_c": {"PBEsol on the r²SCAN+rVV10 structure": [6.11, 6.12, 7.01], "PBEsol": [5.97, 6.06, 6.95], "LDA": [6.14, 6.14, 7.02]}, "along b (the most polarisable axis in PBEsol)": {"static_permittivity's_numerical_range": {"r²SCAN+rVV10": [154, "no upper bound"], "PBEsol": [116, 143], "LDA": [110, 159]}, "permittivity_between_fields_of_±1_MV_per_cm": {"r²SCAN+rVV10": 107, "PBEsol": 135, "LDA": 98.9}, "polarisation_gained_in_each_field_uC_per_cm2": {"r²SCAN+rVV10": [8.52, 10.33], "PBEsol": [13.5, 10.28], "LDA": [7.8, 9.54]}, "energy_stored_in_each_field_J_per_cm3": {"r²SCAN+rVV10": [3.43, 4.68], "PBEsol": [3.32, 5.04], "LDA": [3.44, 4.46]}}, "soft_mode_along_a_b_c_per_cm": {"r²SCAN+rVV10": [24, 24, 142], "PBEsol": [62, 62, 135], "LDA": [42, 42, 143]}, "its_share_of_the_ions'_permittivity": {"r²SCAN+rVV10": [0.67, 0.68, 0.22], "PBEsol": [0.17, 0.35, 0.21], "LDA": [0.4, 0.4, 0.14]}, "the_cell's_lowest_and_highest_optical_vibration_per_cm": {"PBEsol": [62, 834]}, "gap_eV": {"r²SCAN+rVV10": 2.45, "PBEsol": 2.07, "LDA": 2.03, "HSE06": 3.69, "dielectric-dependent hybrid": 3.54}, "dielectric-dependent_hybrid's_share_of_exact_exchange": 0.156, "space_group": {"r²SCAN+rVV10": "P1, with a polar distortion", "PBEsol": "P1, with a polar distortion", "LDA": "Cm, whose arrangement is itself polar"}, "a_b_c_A": {"r²SCAN+rVV10": [4.581, 4.581, 2.974], "PBEsol": [4.593, 4.596, 2.968], "LDA": [4.55, 4.55, 2.946]}, "angles_deg": {"r²SCAN+rVV10": [89.8, 89.8, 88.2], "PBEsol": [89.8, 89.8, 88.1], "LDA": [89.8, 89.8, 88.2]}, "volume_per_formula_unit_A3": {"r²SCAN+rVV10": 31.19, "PBEsol": 31.32, "LDA": 30.48}, "mean_polar_shift_of_Ti_along_a_b_c_A": {"r²SCAN+rVV10": [0.061, 0.058, -0.068], "PBEsol": [0.074, 0.049, -0.074], "LDA": [0.058, 0.058, -0.071]}, "polarisation_of_the_ions'_shifts_by_formal_charges_uC_per_cm2": {"r²SCAN+rVV10": 11.9, "PBEsol": 12.9, "LDA": 12.1}, "what_explains_them_in_r²SCAN+rVV10": {"by_element": {"Ga": {"mean_bond_A": 1.922, "shortest_bond_A": 1.87, "coordination": 4.9, "largest_shift_A": 0.37, "mean_PBEsol_born_charge_along_a_b_c_e": [3.22, 3.22, 3.99]}, "Ti": {"mean_bond_A": 1.94, "shortest_bond_A": 1.745, "coordination": 5.6, "largest_shift_A": 0.3, "mean_PBEsol_born_charge_along_a_b_c_e": [5.79, 5.81, 6.64]}, "O": {"largest_shift_A": 0.24, "mean_PBEsol_born_charge_along_a_b_c_e": [-2.75, -2.75, -3.19]}}, "framework's_bonds": {"ideal": 45, "lost": 0, "new": 0}, "cations_on_the_sites_beside_each_anion_vacancy": ["Ga Ga Ti"], "valence_edge": {"over_the_mean_potential_at_the_oxygen_cores_eV": 122.69, "elements'_shares": {"O": 0.98}}, "conduction_edge": {"over_the_mean_potential_at_the_oxygen_cores_eV": 125.14}}, "changes": {"from": "rutile TiO₂, stress-free", "1000 over the mean static permittivity": {"r²SCAN+rVV10": 2.6, "PBEsol": 8.5, "LDA": 5.7, "methods_agree_on_the_sign": "yes"}, "the permittivity between fields of ±1 MV/cm along the most polarisable axis": {"r²SCAN+rVV10": -197.0, "PBEsol": -280.0, "LDA": -173.1, "methods_agree_on_the_sign": "yes"}, "the gap, in eV": {"r²SCAN+rVV10": 0.24, "PBEsol": 0.2, "LDA": 0.19, "HSE06": 0.29, "dielectric-dependent hybrid": 0.54, "methods_agree_on_the_sign": "yes"}}, "r²SCAN+rVV10_structure": {"cell_A": [[4.653, 4.654, 0.017], [4.507, -4.508, 0.0], [-4.591, -0.084, -5.956]], "fractional_positions": {"Ga": "0.3854 0.8610 0.7219; 0.9411 0.9982 0.9975", "Ti": "0.1380 0.6284 0.2555; 0.8779 0.3867 0.7732; 0.2686 0.2490 0.4956; 0.6721 0.1431 0.2865; 0.7697 0.7518 0.5025; 0.4920 0.4966 0.9947", "O": "0.3702 0.1768 0.7478; 0.3701 0.5710 0.7477; 0.0543 0.7480 0.4959; 0.4487 0.7409 0.4820; 0.1212 0.3145 0.2431; 0.1214 0.9284 0.2432; 0.1950 0.4998 0.9998; 0.8767 0.0712 0.7542; 0.8767 0.6826 0.7541; 0.5598 0.2505 0.5009; 0.9574 0.2543 0.5087; 0.6196 0.4245 0.2469; 0.6571 0.0003 0.0008; 0.6197 0.8223 0.2471; 0.8023 0.5002 0.0003"}}, "notes_on_the_results": {"doubts": ["In r²SCAN+rVV10 a vibration that carries a dipole is so soft that the static permittivity along b (the most polarisable axis in PBEsol) is uncertain by more than 20%.", "The cell has a polar distortion in r²SCAN+rVV10 and PBEsol but not in the LDA, so their static permittivities may lie on opposite sides of a polar instability.", "In PBEsol a field of 1 MV/cm seems to switch the cell to another polarisation or form, so the permittivity between the fields includes that jump, and may not be reversible.", "In r²SCAN+rVV10, PBEsol and the LDA the cell is polar, so its permittivity may be a frozen ferroelectric's, and far from that at room temperature."]}, "run_times": ["a search with the learned potential PET-MAD, 4 runs (23 atoms): 76 to 128 s each on 16 vCPUs (AMD EPYC, Intel Xeon).", "a search with the learned potential PET-MAD, 4 runs (23 atoms): 122 to 287 s each on 32 vCPUs (AMD EPYC, Intel Xeon).", "PBEsol relaxation in VASP, 26 runs (23 atoms): 57 to 576 s each on 16 vCPUs (AMD EPYC, Intel Xeon).", "PBEsol forces on displaced atoms in VASP, 12 runs (23 atoms): 584 to 1,395 s each on 16 vCPUs (AMD EPYC, Intel Xeon).", "r²SCAN+rVV10 relaxation in VASP, 9 runs (23 atoms): 376 to 1,376 s each on 16 vCPUs (AMD EPYC, Intel Xeon).", "PBEsol permittivity and Born charges by perturbation theory in VASP, 3 runs (23 atoms): 468 to 1,262 s each on 16 vCPUs (AMD EPYC, Intel Xeon).", "r²SCAN+rVV10 forces on displaced atoms in VASP, 12 runs (23 atoms): 464 to 1,233 s each on 16 vCPUs (AMD EPYC, Intel Xeon).", "r²SCAN+rVV10 forces on a crystal that slides across the grid in VASP, 4 runs (23 atoms): 253 to 981 s each on 16 vCPUs (AMD EPYC, Intel Xeon).", "LDA relaxation in VASP, 6 runs (23 atoms): 63 to 571 s each on 16 vCPUs (AMD EPYC, Intel Xeon).", "LDA forces on displaced atoms in VASP, 3 runs (23 atoms): 189 to 1,053 s each on 16 vCPUs (AMD EPYC).", "r²SCAN+rVV10 relaxation under constant forces in VASP, 4 runs (23 atoms): 1,519 to 1,946 s each on 16 vCPUs (AMD EPYC).", "PBEsol relaxation under constant forces in VASP, 2 runs (23 atoms): 437 to 706 s each on 16 vCPUs (AMD EPYC).", "LDA permittivity and Born charges by perturbation theory in VASP (23 atoms): 772 s on 16 vCPUs (AMD EPYC).", "LDA relaxation under constant forces in VASP, 2 runs (23 atoms): 279 to 398 s each on 16 vCPUs (AMD EPYC).", "r²SCAN+rVV10 levels on a fine mesh in VASP (23 atoms): 623 s on 16 vCPUs (AMD EPYC).", "PBEsol levels on a fine mesh in VASP, 6 runs (23 atoms): 160 to 422 s each on 16 vCPUs (AMD EPYC, Intel Xeon).", "LDA levels on a fine mesh in VASP (23 atoms): 305 s on 16 vCPUs (AMD EPYC).", "HSE06 single point in VASP, 5 runs (23 atoms): 615 to 884 s each on 32 vCPUs (AMD EPYC, Intel Xeon).", "dielectric-dependent hybrid single point in VASP (23 atoms): 634 s on 32 vCPUs (AMD EPYC).", "a relaxation with the learned potential PET-MAD (23 atoms): 46 s on 8 vCPUs (Intel Xeon)."]}